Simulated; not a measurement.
{"formula": "SrZnAsBr", "space_group": "R-3m", "property": "relaxed structure and formation energy", "method": {"name": "r²SCAN+rVV10", "program": "dft", "known_error": "On layered crystals in our tests, it missed measured formation enthalpies by 0.08 eV per atom and volumes by 1.9% on average. Its competing phases and elements may have used any of our builds. Put on one zero, their energies agreed within 0.13 meV per atom in nine of ten, but about one magnetic run in fifty ended in another state."}, "notes": ["A learned potential took the relaxation's first steps, and DFT finished it. No distortion of lower symmetry was looked for, except any that an order of spins or orbitals brings, so the crystal may be unstable against one.", "The hull is built from a list of measured and predicted phases of these elements, in the same method. Most of those were relaxed by a learned potential and then loosely by DFT, which in a few left the potential's cell as it was.", "Our list of phases has no other structure of this formula, so none was compared."], "caution": "Some of these results are doubtful; see the notes after them.", "structure": {"cell": {"a": 4.266, "c": 41.051}, "sites": [["Sr", "6c", 0, 0, 0.0876], ["Zn", "6c", 0, 0, 0.3107], ["As", "6c", 0, 0, 0.3733], ["Br", "6c", 0, 0, 0.2041]], "relaxed_in": "r²SCAN+rVV10", "before_relaxation": {"source": "a calculated one from the Alexandria database", "space_group": "R-3m", "cell": {"a": 4.337, "c": 43.605}, "sites": [["Sr", "6c", 0, 0, 0.0833], ["Zn", "6c", 0, 0, 0.3117], ["As", "6c", 0, 0, 0.3715], ["Br", "6c", 0, 0, 0.2109]]}}, "values": {"formation_energy_eV_per_atom": -1.373, "energy_above_hull_meV_per_atom": 44, "cohesive_energy_eV_per_atom": 3.42, "band_gap_eV": 0.89, "gap_is_direct": true, "least_direct_gap_eV": 0.89, "density_g_per_cm3": 4.74, "volume_Å3_per_atom": 26.96, "magnetic_order": "none", "dimensions_of_bonding": 2, "is_polar": false, "nearest_neighbours_Å": {"Zn–As": 2.56, "Sr–Br": 3.0}, "neighbours": {"Sr": "3 Br at 3.00 Å and 3 As at 3.14 Å [SrBr₃As₃ octahedron, angles 85 to 92°]", "Zn": "4 As (3 at 2.56 and 1 at 2.57 Å) and 3 Zn at 3.08 Å [ZnAs₄ tetrahedron, angles 106 to 113°]", "As": "4 Zn (3 at 2.56 and 1 at 2.57 Å) and 3 Sr at 3.14 Å", "Br": "3 Sr at 3.00 Å"}, "shortest_distances_of_other_pairs_Å": {"Sr–Zn": 3.63}, "lowest_mixture_of_other_formulas": [{"formula": "SrZn2As2", "space_group": "P-3m1", "share_of_atoms": 0.625, "formation_energy_eV_per_atom": -0.813, "structure_is_from": "the Materials Project"}, {"formula": "SrBr2", "space_group": "P4/n", "share_of_atoms": 0.375, "formation_energy_eV_per_atom": -2.424, "structure_is_from": "the Materials Project"}], "energy_above_that_mixture_meV_per_atom": 44}, "notes_on_the_results": {"notes": ["Through its 3 As and 3 Br, Sr shares edges with 6 Sr and 3 Zn, and corners with 6 Zn. Through its 4 As, Zn shares edges with 3 Sr and 3 Zn, and corners with 6 Sr and 6 Zn (Zn–As–Zn 113°).", "The strongest bonds, judged by their lengths, form layers, and the shortest contact between those is Br–Br at 3.94 Å.", "The formation energy is relative to fcc Sr (ferromagnetic in r²SCAN+rVV10, unlike the real metal; the moments lower that metal by about 8 meV per Sr atom), hcp Zn, grey As and solid Br₂.", "No moments survive from a start with parallel spins.", "The band gap is direct, at Γ. The conduction bands are as low at the zone-boundary point k = (0, 0, 1.5), to within 0.01 eV. Here k is in the reciprocal axes of the conventional cell.", "At its size, the gap in r²SCAN+rVV10 is typically 20 to 40% too narrow, by our tests, and can be under half the real one."]}, "run_times": {"relaxation_and_ground_state": ["The learned potential PET-MAD, first guess at the structure, which DFT may not use (8 atoms): 11 s on 4 vCPUs (Intel Xeon).", "r²SCAN+rVV10 single point, 2 runs (8 atoms): 12 s (49 k-points, spin-polarised) and 12 s (200 k-points) on 4 vCPUs (Intel Xeon).", "r²SCAN+rVV10 relaxation (8 atoms, 100 k-points, 7 steps): 22 s on 4 vCPUs (Intel Xeon).", "r²SCAN+rVV10 relaxation (8 atoms, 196 k-points, 2 steps): 8 s on 16 vCPUs (Intel Xeon).", "r²SCAN+rVV10 single point with band energies (8 atoms, 121 k-points, bands at 88 k-points): 9 s on 16 vCPUs (Intel Xeon).", "r²SCAN+rVV10 single point with band energies (8 atoms, 121 k-points, bands at 13 k-points): 11 s on 4 vCPUs (Intel Xeon).", "Together these used 9.1 vCPU-minutes."]}}